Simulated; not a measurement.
{"formula": "LaMg3As3", "space_group": "Pnma", "property": "effective masses", "method": {"name": "r²SCAN without spin–orbit coupling or phonons, as the bare bands' conductivity masses, averaged over each edge's carriers at 300 K", "program": "The DFT code and BoltzTraP2 26.3.1", "known_error": "In our tests against HSE06 with spin–orbit coupling, r²SCAN's mean masses were 8% off for the electrons of 12 semiconductors and 13% off for the holes of nine, which were mostly too light."}, "notes": ["A carrier's mass is the harmonic mean over directions.", "The distance to the next band is the least at one k-point, among the states within 0.1 eV of the edge.", "Coordinates of k are in the reciprocal axes of the conventional cell."], "caution": "The crystal's structure or ground state is in some doubt; see the notes after the results.", "values": {"electron_mass_mₑ": 0.42, "electron_masses_by_direction_mₑ": {"along b": 0.26, "along c": 0.36, "along a": 1.8}, "electron_density_of_states_mass_mₑ": 0.72, "effective_density_of_conduction_states_at_300_K_per_cm3": 1.5e+19, "conduction_bottom_at": "near k = (0.22, 0, 0)", "distance_to_the_next_conduction_band_eV": 0.0, "hole_mass_mₑ": 0.55, "hole_masses_by_direction_mₑ": {"along a": 0.24, "along c": 1.1, "along b": 2.6}, "hole_density_of_states_mass_mₑ": 1.1, "effective_density_of_valence_states_at_300_K_per_cm3": 2.9e+19, "valence_top_at": "near k = (0, 0.07, 0)", "distance_to_the_next_valence_band_eV": 0.09}, "structure": {"cell": {"a": 12.878, "b": 4.254, "c": 12.316}, "sites": [["La", "4c", 0.1514, 0.25, 0.067], ["Mg", "4c", 0.0668, 0.25, 0.7654], ["Mg", "4c", 0.218, 0.25, 0.3512], ["Mg", "4c", 0.4309, 0.25, 0.9539], ["As", "4c", 0.1414, 0.25, 0.5567], ["As", "4c", 0.3582, 0.25, 0.7548], ["As", "4c", 0.4137, 0.25, 0.3952]], "relaxed_in": "r²SCAN", "starting_structure": "a guess, made by putting other elements into another crystal's structure, and relaxing or resizing it with learned potentials"}, "ground_state": {"method": "r²SCAN", "program": "dft", "energy_above_hull_meV_per_atom": 41, "magnetic_order": "none"}, "notes_on_the_results": {"notes": ["The remaining notes are on the crystal's structure and ground state.", "Another structure of this formula, one from Alexandria in space group R-3, lies 14 meV per atom below the crystal.", "At its size, the gap in r²SCAN is typically 20 to 40% too narrow, by our tests, and can be under half the real one."]}, "run_times": {"this_property": ["r²SCAN single point with band energies, 6 runs (28 atoms, 40 k-points): from 25 s (bands at 24 k-points) to 2.4 min (bands at 320 k-points) on 16 vCPUs (Intel Xeon), summing to 8.8 min.", "r²SCAN single point with band energies (28 atoms, 40 k-points, bands at 1 k-point): 52 s on 4 vCPUs (Intel Xeon).", "BoltzTraP2, band interpolation and Boltzmann transport (28 atoms, 6 bands, 612 irreducible k-points): 11 s on 4 vCPUs (AMD EPYC).", "Together these used 2.4 vCPU-hours."]}}